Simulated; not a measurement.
{"formula": "SrV2O6", "space_group": "Pnma", "property": "Bader charges", "method": {"name": "r²SCAN, with Bader's analysis of the density", "program": "our DFT code", "known_error": "In our tests on over 100 crystals, our DFT code's and VASP's mean charges of an element differed by 0.01 e in the median, and by about 0.3 e at most, in perchlorates, where our DFT code's match a calculation with all the electrons."}, "notes": ["Sites are numbered by element in the order of the structure's list, and are given only where an element's atoms differ by 0.05 e or more.", "A Bader charge is not an oxidation state: in a salt it's usually smaller, and in an alloy it also counts how the atoms share the space.", "Our own script averages the atoms' charges, and gives any maximum of the density on a bond between two like atoms of a non-metal or metalloid to those atoms.", "The remaining notes are on the crystal's structure and ground state.", "In our tests on thirteen oxides of pentavalent V, the gap in r²SCAN was from 13% narrower than the measured one to 30% wider, and more often wider."], "values": {"mean_charges_e": {"Sr": 1.69, "V": 2.29, "O": -1.05}, "charges_of_unlike_sites_e": {"O1": -1.16, "O2": -1.01, "O3": -0.87, "O4": -1.17, "O5": -1.09, "O6": -0.97}, "mean_basin_volumes_Å3": {"Sr": 16.1, "V": 6.8, "O": 13.8}}, "structure": {"cell": {"a": 9.689, "b": 3.646, "c": 12.715}, "sites": [["Sr", "4c", 0.1338, 0.25, 0.1175], ["V", "4c", 0.0025, 0.25, 0.6324], ["V", "4c", 0.2427, 0.25, 0.4067], ["O", "4c", 0.0336, 0.25, 0.404], ["O", "4c", 0.1711, 0.25, 0.608], ["O", "4c", 0.2817, 0.25, 0.2842], ["O", "4c", 0.3078, 0.25, 0.9307], ["O", "4c", 0.3927, 0.25, 0.4751], ["O", "4c", 0.4744, 0.25, 0.7401]], "relaxed_in": "r²SCAN", "starting_structure": "a measured one from the Crystallography Open Database"}, "ground_state": {"method": "r²SCAN", "program": "our DFT code", "energy_above_hull_meV_per_atom": 0, "magnetic_order": "none"}, "run_times": {"this_property": ["Our DFT code, r²SCAN single point with Bader charges (36 atoms, 84 k-points): 27 s on 16 vCPUs (Intel Xeon)."]}}